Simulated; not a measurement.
{"formula": "CaVO3", "space_group": "Pnma", "property": "barrier to an ion's migration", "of": {"ion": "O", "charge": -2, "mechanism": "vacancy", "path": "the easiest"}, "method": {"name": "r²SCAN+U (U = 1 eV on V) in a supercell, on paths from nudged elastic bands in the learned potential PET-OMat", "program": "The DFT code, with UPET 0.3.1 and ASE 3.30 for the paths", "known_error": "For doubly charged ions in magnets we have compared only two barriers with measurements, and r²SCAN+U was within the measured range for Co in CoO, and 0.4 eV above it for Ni in NiO, where half of that came from a saddle that ended in a higher electronic state."}, "notes": ["Those differ slightly, which adds to the error of any difference between the runs, and can by itself fail a check.", "The search ran in the learned potential PET-OMat, in a supercell of 80 atoms that repeats every 10.6 Å, with the crystal's lattice held. The vacancy is made by removing O²⁻, against a uniform background charge.", "The remaining notes are on the crystal's structure and ground state.", "r²SCAN+U can choose the wrong magnetic order, or give one to a crystal that really has none.", "A U can give moments to a compound with one d electron that really has none, as it does the metal SrVO₃, and VO₂, whose ions really pair."], "values": {"barrier_eV": null}, "structure": {"cell": {"a": 5.302, "b": 7.669, "c": 5.296}, "sites": [["Ca", "4c", 0.036, 0.25, 0.4961], ["V", "4a", 0, 0, 0], ["O", "4c", 0.4851, 0.25, 0.5677], ["O", "8d", 0.2183, 0.5343, 0.7011]], "relaxed_in": "r²SCAN+U (U = 1 eV on V)", "starting_structure": "a calculated one from the Materials Project"}, "ground_state": {"method": "r²SCAN+U", "program": "dft", "energy_above_hull_meV_per_atom": 0, "magnetic_order": "antiferromagnetic"}, "notes_on_the_results": {"notes": ["No barrier is given, since with the charge of O as a simple ion, the vacancy's supercell has a filled level that is no lower than the bottom of the crystal's conduction band, so the vacancy wouldn't keep that charge in r²SCAN+U.", "As the potential relaxes it in this supercell, without DFT, the vacancy is lowest at O2. It is 0.07 eV higher at O1. In r²SCAN+U, O2 is the lowest, and O1 is 0.17 eV higher.", "Energies are counted from the vacancy's lowest form, and the potential's values, in the same supercell, are in brackets. Those values and all of the potential's other figures below come from structures that the potential relaxed and DFT didn't. The vacancy's hop calculated in r²SCAN+U is one from O2 to O2, of 2.70 Å in the ac plane, with its saddle at 0.34 eV (0.42).", "The potential's own energies, on structures that it relaxed and DFT didn't, give 0.42 eV in this supercell. Taken as they stand, DFT's give a path along a at 0.34 eV. That figure fails a check, so it may be far off, and doesn't count as a value.", "In the supercell the potential has 0.59 eV for the saddle that limits its own easiest path, and on the same structures, with no atom moved, a second potential, MACE-MPA-0, has 0.55 eV."]}, "run_times": {"this_property": ["The learned potential PET-OMat, relaxations and nudged elastic bands for a vacancy's hops, then single points of the smaller cell in MACE-MPA-0 (79 atoms, at least 8 paths, minima and saddles relaxed again with 319 atoms): 5.5 min on 16 vCPUs (AMD EPYC).", "The learned potential PET-OMat, finite-difference Hessian to precondition DFT's steps, 3 runs (79 atoms): 64 to 69 s each on 4 vCPUs (AMD EPYC), summing to 3.3 min.", "r²SCAN+U single point (79 atoms, 8 k-points, spin-polarised, charged cell): 26 min on 16 vCPUs (AMD EPYC).", "r²SCAN+U single point, 8 runs (79 atoms, 8 k-points, spin-polarised, charged cell): 59 to 70 s each on 16 vCPUs (AMD EPYC), summing to 8.5 min.", "r²SCAN+U single point, 2 runs (79 atoms, 8 k-points, spin-polarised, charged cell): 82 to 88 s each on 16 vCPUs (AMD EPYC).", "Together these used 12 vCPU-hours."]}}